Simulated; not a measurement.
{"formula": "Hf3AgN", "space_group": "Cmcm", "property": "plasma frequency and Fermi velocity", "method": {"name": "r²SCAN", "program": "The DFT code and BoltzTraP2 26.3.1", "known_error": "In our tests on 28 metals, its plasma frequencies missed the measured ones by 13% in the median and were mostly too high, most of all in the magnets Fe and FeSn, at 1.7 and 2.6 times the measured."}, "notes": ["BoltzTraP2 interpolated the bands from 1540 irreducible k-points. The sums over the Fermi surface are at 300 K, without spin–orbit coupling. The plasma frequency is Drude's, unscreened. All electrons are taken to have one mean free path λ, which isn't calculated. Correlations that make electrons heavier are left out."], "structure": {"cell": {"a": 3.298, "b": 11.473, "c": 8.948}, "sites": [["Hf", "4c", 0, 0.0435, 0.25], ["Hf", "8f", 0, 0.3742, 0.0454], ["Ag", "4c", 0, 0.7489, 0.25], ["N", "4a", 0, 0, 0]], "relaxed_in": "r²SCAN", "starting_structure": "a calculated one from the Open Quantum Materials Database"}, "values": {"plasma_frequency_eV": 3.31, "rms_fermi_velocity_1e5_m_per_s": 3.38, "resistivity_times_mean_free_path_1e-16_ohm_m2": 16.5, "lowest_plasma_frequency_eV": 2.57, "highest_plasma_frequency_eV": 4.29, "resistivity_times_mean_free_path_along_best_axis_1e-16_ohm_m2": 10.8, "resistivity_times_mean_free_path_along_worst_axis_1e-16_ohm_m2": 26.2}, "ground_state": {"method": "r²SCAN", "program": "dft", "energy_above_hull_meV_per_atom": 13, "magnetic_order": "none"}, "notes_on_the_results": {"notes": ["The plasma frequency is 4.29 eV along a, 2.78 along c and 2.57 along b, with a root mean square of 3.31. On their own k-mesh, these sums have 0.62 states per eV and atom at the Fermi level.", "The resistivity times λ is 10.8 × 10⁻¹⁶ Ω m² along a, 19.8 along c and 26.2 along b, with a harmonic mean of 16.5."]}, "run_times": {"this_property": ["r²SCAN single point with band energies, 7 runs (10 atoms, 288 k-points): from 10 s (bands at 88 k-points) to 48 s (bands at 1,540 k-points) on 16 vCPUs (AMD EPYC), summing to 2.8 min.", "BoltzTraP2, band interpolation and Boltzmann transport, 4 runs (10 atoms, 7 bands): from 3 s (88 irreducible k-points) to 17 s (1,540 irreducible k-points) on 4 vCPUs (AMD EPYC), summing to 29 s.", "Together these used 47 vCPU-minutes."]}}